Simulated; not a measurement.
{"formula": "Bi2Te3", "space_group": "R3m", "property": "spin–orbit splittings at the band edges", "method": {"name": "r²SCAN with spin–orbit coupling", "program": "dft", "known_error": "In our tests on 11 semiconductors with no atom heavier than tellurium, r²SCAN's split-off energies were typically 5% under the measured ones (in Carrier and Wei, arXiv:cond-mat/0403409), while its gaps are usually too narrow, and its spin splittings have had only one test against measurement (Sakano et al., arXiv:1205.3005)."}, "notes": ["The bands, and so the gap, were made self-consistent with spin–orbit coupling, with no atom moved.", "Coordinates of k are in the reciprocal axes of the conventional cell.", "The remaining notes are on the crystal's structure and ground state.", "The ground state's two gaps alone don't show whether spin–orbit coupling has inverted the bands.", "Without spin–orbit coupling, the gap in r²SCAN+rVV10 of a compound of Pb, Bi or Po can be far wider than the real one, as it is in PbTe and Bi₂Te₃.", "With spin–orbit coupling a gap in r²SCAN+rVV10 is usually too narrow, unless the bands are inverted, so it needn't be nearer the real one than the gap without."], "caution": "Some of these results are doubtful; see the notes after them.", "structure": {"cell": {"a": 4.371, "c": 32.135}, "sites": [["Bi", "3a", 0, 0, 0], ["Bi", "3a", 0, 0, 0.13], ["Te", "3a", 0, 0, 0.2799], ["Te", "3a", 0, 0, 0.5169], ["Te", "3a", 0, 0, 0.7318]], "relaxed_in": "r²SCAN+rVV10", "starting_structure": "a calculated one from the Alexandria database"}, "values": {"r²SCAN_gap_without_the_coupling_eV": 0.6, "r²SCAN_gap_with_the_coupling_eV": 0.23, "valence_top_at": "near k = (0.03, 0, 0.24)", "conduction_bottom_at": "near k = (0.01, 0, 0.57)", "valence_spin_splitting_meV": 41, "valence_spin_splitting_coefficient_α_eV_Å": 0.67, "conduction_spin_splitting_meV": 13}, "measured": ["Measured on Bi2Te3 (rhombohedral tetradymite, R-3m): band gap 0.15 eV (spectroscopy).", "Measured on Bi2Te3 (rhombohedral tetradymite, R-3m): band gap 0.13 eV (earlier experiments)."], "ground_state": {"method": "r²SCAN+rVV10", "program": "dft", "energy_above_hull_meV_per_atom": 10, "magnetic_order": "none"}, "notes_on_the_results": {"notes": ["In so narrow a gap the coupling may have inverted the bands, which this calculation doesn't check.", "r²SCAN's gap with the coupling, 0.23 eV, is well under HSE06's, 0.72, which can make the spin splittings many times too large.", "Without the coupling, neither edge is a threefold level that lies clear of the other bands, so no split-off energy is given.", "Spins at the valence edge: the band's two branches lie 41 meV apart. The edge lies 0.069 Å⁻¹ from Γ, where time reversal makes them meet, and 35 meV higher than the band there. Near Γ they part by 2αk, with a linear coefficient α of 0.67 eV Å across [0 0 1] and next to nothing along it. The spins circle round the point at right angles to k, in Rashba's pattern. Their component along any one axis makes up at most 50% of their squared length, with each direction of k weighted by its splitting squared.", "Spins at the conduction edge: the band's two branches lie 13 meV apart. The edge lies 0.112 Å⁻¹ from Γ, where time reversal makes them meet, and 23 meV lower than the band there. That is more than the splitting, so the edge has been moved by something else, and no Rashba coefficient describes it. Close to Γ the band's branches part by 2αk, with α of 0.73 eV Å across [0 0 1] and next to nothing along it, which doesn't count as the edge's.", "The remaining notes are on the crystal's structure and ground state.", "The crystal lies 10 meV per atom above another structure of this formula, a measured one (COD 9012064) in space group R-3m."]}, "run_times": {"this_property": ["r²SCAN single point, 2 runs (5 atoms): 7 s (64 k-points) and 17 s (338 k-points) on 4 vCPUs (Intel Xeon).", "r²SCAN single point with band energies, 2 runs (5 atoms, 144 k-points): 10 s (bands at 8 k-points) and 32 s (bands at 94 k-points) on 4 vCPUs (Intel Xeon).", "r²SCAN+SOC single point with band energies (5 atoms, 100 k-points, with a search for the band edges): 3.0 min on 16 vCPUs (AMD EPYC).", "Together these used 52 vCPU-minutes."]}}